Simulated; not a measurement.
{"formula": "ZnS", "space_group": "P3m1", "property": "spin–orbit splittings at the band edges", "method": {"name": "r²SCAN with spin–orbit coupling", "program": "dft", "known_error": "In our tests on 11 semiconductors with no atom heavier than tellurium, r²SCAN's split-off energies were typically 5% under the measured ones (in Carrier and Wei, arXiv:cond-mat/0403409), while its gaps are usually too narrow, and its spin splittings have had only one test against measurement (Sakano et al., arXiv:1205.3005)."}, "notes": ["The bands, and so the gap, were made self-consistent with spin–orbit coupling, with no atom moved.", "The remaining notes are on the crystal's structure and ground state.", "The gap in r²SCAN is typically 20 to 30% too narrow, by our tests."], "values": {"r²SCAN_gap_without_the_coupling_eV": 2.71, "r²SCAN_gap_with_the_coupling_eV": 2.69, "valence_top_at": "Γ", "conduction_bottom_at": "Γ", "valence_spin_splitting_meV": 0, "valence_spin_splitting_coefficient_α_eV_Å": "under 0.05", "conduction_spin_splitting_meV": 0, "conduction_spin_splitting_coefficient_α_eV_Å": "under 0.05"}, "measured": ["Measured on ZnS (zincblende, F-43m): band gap 3.68 eV (300 K).", "Measured on ZnS (sphalerite, F-43m): band gap 3.8 eV (p-type).", "Measured on ZnS (phase not stated): band gap 3.68 eV (300 K, direct)."], "structure": {"cell": {"a": 3.811, "c": 49.799}, "sites": [["Zn", "1a", 0, 0, 0], ["Zn", "1a", 0, 0, 0.1251], ["Zn", "1a", 0, 0, 0.2503], ["Zn", "1a", 0, 0, 0.4377], ["Zn", "1a", 0, 0, 0.6252], ["Zn", "1a", 0, 0, 0.8126], ["Zn", "1b", "1/3", "2/3", 0.0626], ["Zn", "1b", "1/3", "2/3", 0.3127], ["Zn", "1b", "1/3", "2/3", 0.5002], ["Zn", "1b", "1/3", "2/3", 0.6876], ["Zn", "1b", "1/3", "2/3", 0.8751], ["Zn", "1c", "2/3", "1/3", 0.1877], ["Zn", "1c", "2/3", "1/3", 0.3752], ["Zn", "1c", "2/3", "1/3", 0.5627], ["Zn", "1c", "2/3", "1/3", 0.7501], ["Zn", "1c", "2/3", "1/3", 0.9375], ["S", "1a", 0, 0, 0.0469], ["S", "1a", 0, 0, 0.172], ["S", "1a", 0, 0, 0.2971], ["S", "1a", 0, 0, 0.4846], ["S", "1a", 0, 0, 0.672], ["S", "1a", 0, 0, 0.8594], ["S", "1b", "1/3", "2/3", 0.1095], ["S", "1b", "1/3", "2/3", 0.3596], ["S", "1b", "1/3", "2/3", 0.547], ["S", "1b", "1/3", "2/3", 0.7345], ["S", "1b", "1/3", "2/3", 0.9219], ["S", "1c", "2/3", "1/3", 0.2346], ["S", "1c", "2/3", "1/3", 0.4221], ["S", "1c", "2/3", "1/3", 0.6095], ["S", "1c", "2/3", "1/3", 0.797], ["S", "1c", "2/3", "1/3", 0.9844]], "relaxed_in": "r²SCAN", "starting_structure": "a calculated one from the Materials Project"}, "ground_state": {"method": "r²SCAN", "program": "dft", "energy_above_hull_meV_per_atom": 0, "magnetic_order": "none"}, "notes_on_the_results": {"notes": ["Without the coupling, the conduction edge at Γ has three levels within 287 meV. With it, the second pair of levels there lies 265 meV higher than the first, and the third 287 meV higher. The closest fit to one threefold level has a split-off energy of under 1 meV. That doesn't count as a value, since unrelated levels can fit so small an energy by chance.", "Without the coupling, the valence edge isn't a threefold level that lies clear of the other bands, so it gets no split-off energy.", "Spins at the valence edge: the band's two branches lie within 1 meV of each other. Near Γ they have no splitting that is linear in k, or one with a coefficient under 0.05 eV Å. The fit gives about 0.020, which is too small to be resolved here.", "Spins at the conduction edge: the band's two branches lie within 1 meV of each other. Near Γ they have no splitting that is linear in k, or one with a coefficient under 0.05 eV Å."]}, "run_times": {"this_property": ["r²SCAN+SOC single point with band energies (32 atoms, 36 k-points, with a search for the band edges over many further k-points): 3.3 min on 16 vCPUs (AMD EPYC)."]}}